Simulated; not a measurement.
{"property": "adsorption energy", "adsorbate": "Sn(NMe2)4", "adsorbate_name": "tetrakis(dimethylamido)tin", "adsorbate_formula": "C8H24N4Sn", "surface": "bare bixbyite In₂O₃(111)", "series": ["Adsorption of the compounds M(NMe2)4 on bare bixbyite In₂O₃(111), changing the central atom M", "Adsorption of Sn(NMe2)4 on bare oxides, changing the oxide", "Adsorption of Sn(NMe2)4 on bixbyite In₂O₃(111), changing how the surface is ended"], "definition": "The energy of the slab with one adsorbate, less those of the relaxed clean slab and the free adsorbate, so that a negative one means binding. It has no zero-point, thermal or spin–orbit term.", "method": "Plane-wave PAW DFT, with a dipole correction and Gaussian smearing of 0.01 eV, extrapolated to none. r²SCAN+rVV10 relaxed the slabs at a cutoff of 570 eV with the Γ point. rev-vdW-DF2, RPBE-D3, HSE06-D3 and ωB97M-V are self-consistent single points on those structures, at 510 eV (570 for ωB97M-V). D3 is the dftd3 library's, with zero damping for RPBE and Becke–Johnson damping for HSE06. The free adsorbate is in a box, at Γ, relaxed from a conformer that the learned potential OrbMol chose. The DFT code's cutoffs are the middle of a smooth edge, and its single points have its search for lower electronic states. The slab's runs have no spin, and that with the adsorbate was tested for a magnetic state. Another of this case's structures may have a partly filled band, so this one and the clean slab also had single points with a Γ-centred 3×3 mesh. Those move its energy in r²SCAN+rVV10 only by 0.01 eV (0% of the first value), and the first mesh's values are kept. The lowest few structures were ranked again on the denser mesh, which gives the other relaxed structures' energies.", "slab": "The slab was cut from the bulk crystal, with 3 trilayers, of which the lowest is held. Its back is bare and relaxed. Its cell has 72 O and 48 In, and one adsorbate on one side, which is 0.56 per nm².", "search": "The learned potential PET-MAD with D3 and another learned potential proposed poses from 240 starts and 48 further moves. DFT took a few steps in 10 trials, and went on to relax 5. The search was for the whole molecule, and didn't look for its reactions, whose products may lie much lower. Starts were put in contact, so a barrier may lie between the gas and a structure here.", "known_errors": "Against 25 measured energies of small molecules on bare MgO, TiO₂ and ZnO, r²SCAN+rVV10 passed our check. It missed them by 0.12 eV on average (20% of their mean), always binding too strongly, and changes between like cases by 0.08 eV (23%). The other methods' errors in the energies were 9% in rev-vdW-DF2, 17% in RPBE-D3, 24% in HSE06-D3 and 19% in ωB97M-V. None of those adsorbates had Sn, so this case counts as unchecked. In 76 adsorptions of molecules on silicon and, less often, its oxide and nitride, mostly weak ones, the mean differences from our values corrected to CCSD(T) were 8% (0.05 eV) for r²SCAN+rVV10, 10% for rev-vdW-DF2, 12% for ωB97M-V, 15% for RPBE-D3 and 17% for HSE06-D3. In 70 random cases, two searches that were at least as thorough as this one differed by over 0.05 eV in five (by up to 1.2 eV, or about 50%), and in a sixth only one of them found a minimum with the molecule whole. So a lower structure is missed in a few per cent or more. In 25 cases, 1.3 to 2 times the area moved the energy by 0.02 eV on average (1%), and 0.19 at most. In 27 cases on nine crystalline faces, a slab half as thick again moved it by 0.01 eV on average (1%) and 0.08 at most, but on rutile TiO₂(110) the thickness moved it by up to 0.3 eV (12%).", "adsorption_energy_eV": {"r²SCAN+rVV10": -3.16, "rev-vdW-DF2": -2.49, "RPBE-D3": -2.28, "HSE06-D3": -3.1, "ωB97M-V": -3.18}, "agreement": "The 5 functionals agree on the sign. They span 0.90 eV, or 28% of r²SCAN+rVV10's value.", "in_r²SCAN+rVV10": {"geometry": {"about": "A bond here is a distance within 0.4 Å of the sum of two covalent radii, or 0.3 Å with H.", "binding": "Its Sn is bonded to 1 O of the surface; 3 of its N are each bonded to 1 In of the surface. Within the slab 1 In–O bond opened.", "bonds_to_the_surface": {"adsorbate Sn (which had bonds to 4 N) to surface O (which had bonds to 4 In)": {"ang": [2.19], "bond_index_ICOBI": [0.42]}, "adsorbate N (which had bonds to 2 C and 1 Sn) to surface In (which had bonds to 5 O)": {"ang": [2.32, 2.33, 2.34], "bond_index_ICOBI": [0.38, 0.36, 0.36]}}, "height_of_its_lowest_N_over_the_outermost_O_ang": 1.1, "its_most_changed_bonds_free_and_adsorbed_ang": {"Sn–N": [[2.033, 2.179], [2.033, 2.138], [2.033, 2.132], [2.033, 2.088]], "C–N": [[1.451, 1.484], [1.451, 1.478], [1.451, 1.477], [1.451, 1.469]], "C–H": [[1.102, 1.089], [1.102, 1.095], [1.102, 1.095], [1.098, 1.105]]}, "largest_move_in_the_slab_but_for_H_ang": {"O": 0.67}, "shortest_distance_to_its_periodic_images_ang": 6.59}, "parts_of_the_energy_eV": {"straining_the_slab": 0.79, "straining_the_adsorbate": 1.49, "joining_the_two_in_those_shapes": -5.44}, "rVV10's_term_within_the_whole_eV": -1.08, "bader_charges_e": {"net_on_the_adsorbate's_atoms": 0.19, "at_its_closest_bonds_before_and_after": {"adsorbate Sn (which had bonds to 4 N)": [2.14, 2.19], "surface O (which had bonds to 4 In)": [-1.29, -1.31], "adsorbate N (which had bonds to 2 C and 1 Sn)": [-1.24, -1.2], "surface In (which had bonds to 5 O)": [1.89, 1.92]}}, "dipole_of_the_free_adsorbate_debye": 0.0, "shift_of_the_vacuum_level_on_adsorption_eV": -0.77, "other_relaxed_structures": [{"binding": "2 of its N are each bonded to 1 In of the surface; its Sn is bonded to 1 O of the surface.", "closest_bonds": ["adsorbate N (which had bonds to 2 C and 1 Sn) to surface In (which had bonds to 5 O), 2.25 Å", "adsorbate N (which had bonds to 2 C and 1 Sn) to surface In (which had bonds to 5 O), 2.25 Å"], "energy_from_the_same_zero_eV": -3.04}, {"binding": "3 of its N are each bonded to 1 In of the surface.", "closest_bonds": ["adsorbate N (which had bonds to 2 C and 1 Sn) to surface In (which had bonds to 5 O), 2.44 Å", "adsorbate N (which had bonds to 2 C and 1 Sn) to surface In (which had bonds to 5 O), 2.44 Å"], "energy_from_the_same_zero_eV": -2.48}, {"binding": "It is split into C6H18N3Sn (bonded to the surface's In and O) and C2H6N (bonded to the surface's O). Within the adsorbate 1 Sn–N bond opened.", "energy_from_the_same_zero_eV": -2.0}], "structure": {"about": "In Å, from the slab's nearest atom, with z along the outward normal.", "cell_ang": [[14.324, 0.0, 0.0], [-7.162, 12.405, 0.0], [0.0, 0.0, 32.0]], "adsorbate": ["Sn 0.08 0.17 2.18", "C 0.81 -0.33 5.24", "N -0.09 0.25 4.26", "C -0.90 1.27 4.89", "H 0.23 -0.70 6.10", "H 1.54 0.39 5.63", "H 1.36 -1.17 4.84", "H -1.65 1.67 4.21", "H -0.31 2.12 5.28", "H -1.44 0.84 5.75", "C -0.79 3.21 2.18", "N 0.31 2.31 1.82", "C 1.51 2.77 2.54", "H -1.75 2.89 1.77", "H -0.58 4.21 1.78", "H -0.89 3.32 3.26", "H 1.38 2.68 3.62", "H 2.38 2.20 2.23", "H 1.70 3.82 2.30", "C -1.85 -2.14 2.61", "N -1.80 -0.82 1.94", "C -2.92 -0.03 2.46", "H -2.87 -2.52 2.55", "H -1.22 -2.87 2.11", "H -1.55 -2.06 3.66", "H -3.86 -0.51 2.17", "H -2.91 0.98 2.06", "H -2.90 0.02 3.55", "C 3.03 -0.52 2.70", "N 1.82 -1.06 2.03", "C 1.60 -2.46 2.44", "H 2.86 -0.27 3.75", "H 3.37 0.36 2.17", "H 3.82 -1.27 2.63", "H 0.78 -2.90 1.87", "H 1.35 -2.58 3.50", "H 2.50 -3.04 2.24"], "nearest_atoms_of_the_slab": ["O 0.00 0.00 0.00", "In 0.62 2.12 -0.47", "In 2.25 -0.89 -0.25", "In -1.86 -1.02 -0.39", "O 2.44 1.15 0.09", "O 4.13 -1.88 0.21", "O -3.58 -2.18 0.11", "O -1.43 -5.08 0.72", "In 0.30 -4.36 -0.28", "O -1.18 3.23 -0.81", "In -1.62 5.40 -0.44", "O -3.39 4.49 0.22", "O 3.91 4.37 0.71", "O -3.46 0.50 -0.66", "In 3.69 -3.93 -0.17", "O 5.46 1.22 0.38", "In -3.28 2.58 -0.66", "O 1.75 -2.89 -0.89", "O 2.17 -5.27 0.35", "In -5.15 -1.03 -0.46", "In 3.91 2.53 -0.43", "In 2.41 5.52 -0.26", "O -1.16 -3.00 -1.08", "In -3.03 -4.14 -0.40", "O 0.39 6.01 -0.91", "O 2.02 3.63 -1.15", "In 5.87 -0.77 -0.18", "O -1.67 7.43 0.26", "In 0.29 -0.16 -3.15"]}}, "orbital_levels_from_the_vacuum_eV": {"about": "A thin slab's edges differ from a thick crystal's, and may be those of either face. An empty level within 1.2 eV of the vacuum is left out.", "r²SCAN+rVV10": {"clean_slab_over_the_whole_zone": {"highest_filled": -6.5, "lowest_empty": -5.09}, "free_adsorbate": {"highest_filled": -4.72}, "with_the_adsorbate_on_the_mesh": {"highest_filled": -4.97, "lowest_empty": -4.24, "shares_of_those_on_the_adsorbate": [0.99, 0.03]}}, "HSE06": {"clean_slab_over_the_whole_zone": {"highest_filled": -7.18, "lowest_empty": -4.79}, "free_adsorbate": {"highest_filled": -5.41}, "with_the_adsorbate_on_the_mesh": {"highest_filled": -5.6, "lowest_empty": -3.97, "shares_of_those_on_the_adsorbate": [0.99, 0.03]}}}, "runs_below": "They are those on the slab with its adsorbate, and any that ran out of memory. The references' had like inputs, and are left out with their warnings. The first steps were stopped after six on purpose, which the DFT code can call a failure.", "run_times": ["run in the DFT code that needed more memory, 2 runs: 44 to 276 s each on 8 vCPUs (AMD EPYC).", "relaxations with a learned potential, and not DFT (157 atoms): 75 s on one shared H100.", "search for poses with the learned potential PET-MAD-S 1.6.0 and D3 (157 atoms): 1,701 s on 16 vCPUs (AMD EPYC).", "r²SCAN+rVV10 first steps from several poses in the DFT code, 3 runs (157 atoms): 411 to 898 s each on 8 vCPUs (AMD EPYC).", "r²SCAN+rVV10 relaxation, 5 runs (157 atoms): 69 to 350 s each on 8 vCPUs (AMD EPYC, Intel Xeon).", "r²SCAN+rVV10 single point, 8 runs (157 atoms): 168 to 739 s each on 16 vCPUs (AMD EPYC 9755, Intel Xeon).", "rev-vdW-DF2 and RPBE single points (157 atoms): 104 s on 8 vCPUs (AMD EPYC).", "HSE06 single point (157 atoms): 878 s on 8 vCPUs (AMD EPYC).", "ωB97M-V single point (157 atoms): 1,469 s on 16 vCPUs (Intel Xeon)."]}